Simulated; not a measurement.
{"formula": "Mn2VAl", "space_group": "Fm-3m", "property": "relaxed structure and ground state", "method": {"name": "optB86b-vdW", "program": "VASP 6.6.1", "in_general": "The crystal is relaxed with density functional theory in VASP, a plane-wave PAW code, using optB86b-vdW, a nonlocal van der Waals functional, with spin. DFT starts from a learned potential's guess (PET-MAD or PET-OMat) where that lies near the starting structure, and from the starting structure too where the guess goes far. A few collinear magnetic orders are tried wherever a moment survives, and the relaxation keeps the starting symmetry unless such an order lowers it. All this is at 0 K, for perfectly ordered crystals, without zero-point energy, spin–orbit coupling or a Hubbard U. VASP gives the energies, forces and stresses, and our own optimiser moves the atoms and the cell, with the stress corrected for the finite cutoff.", "caveats": ["This functional's exchange is a GGA's, which makes a magnetic insulator's gap far too narrow, or closes it. In our test rev-vdW-DF2 gave NiCl₂ 1.0 eV, where HSE06 gave 4.2."]}, "notes": ["This functional's exchange is a GGA's, which makes a magnetic insulator's gap far too narrow, or closes it. In our test rev-vdW-DF2 gave NiCl₂ 1.0 eV, where HSE06 gave 4.2."], "structure": {"cell": {"a": 5.772}, "sites": [["Mn", "8c", 0.25, 0.25, 0.25], ["V", "4a", 0, 0, 0], ["Al", "4b", 0.5, 0.5, 0.5]], "relaxed_in": "optB86b-vdW", "starting_structure": "a calculated one from the Materials Project", "before_relaxation": {"space_group": "Fm-3m", "cell": {"a": 6.061}, "sites": [["Mn", "8c", 0.25, 0.25, 0.25], ["V", "4a", 0, 0, 0], ["Al", "4b", 0.5, 0.5, 0.5]]}}, "values": {"volume_Å3_per_atom": 12.02, "density_g_per_cm3": 6.49, "formation_energy_eV_per_atom": -0.324, "band_gap_eV": 0.0, "magnetic_order": "ferrimagnetic", "net_spin_moment_μB_per_formula_unit": 1.99, "largest_atomic_spin_moment_μB": 1.33}, "notes_on_the_results": {"notes": ["Relaxed Mn₂VAl: space group Fm-3m, 4 atoms in the primitive cell, 12.02 Å³ per atom, 6.49 g/cm³", "Neighbours: Mn has 4 Al at 2.50 Å, 4 V at 2.50 Å and 6 Mn at 2.89 Å. V has 8 Mn at 2.50 Å and 6 Al at 2.89 Å. Al has 8 Mn at 2.50 Å and 6 V at 2.89 Å.", "Formation energy: −0.324 eV per atom, from antiferromagnetic γ-Mn (space group I4/mmm, not its usual form), bcc V (space group Im-3m) and fcc Al (space group Fm-3m).", "Magnetism: ferrimagnetic, with a net moment of 1.99 μB per formula unit (μ₀M = 0.482 T). Spins are opposed in all of the Mn–V pairs at 2.50 Å and in none of the Mn–Mn pairs at 2.89 Å. The moments within atomic spheres, whose radii are about 0.4 of each atom's shortest bond and so grow with it, are Mn 1.33, V −0.67 μB.", "This is the lowest state found from 14 collinear starts. On the structure relaxed from parallel spins, rougher runs with fewer k-points give the states these energies in meV per Mn or V atom, by the share of pairs that are opposed: this order (all of Mn–V at 2.50 Å and none of Mn–Mn at 2.89 Å), 0; 3/4 of Mn–V at 2.50 Å and half of Mn–Mn at 2.89 Å (1.0 μB on Mn and 0.2 μB on V), +45; 2/3 of Mn–Mn at 2.89 Å (0.9 μB on Mn and no moment on V), +55. Some spins of a parallel start turned over by themselves, so there is no relaxed parallel state to compare with. The list leaves out further states, from +63 up.", "Band gap (optB86b-vdW): none, so it is a metal. The density of states at the Fermi level, averaged over about 0.1 eV, is 0.74 per eV per atom. Its spin polarisation is 95%, in favour of the minority spin. It isn't a half-metal: the majority spin has a gap of 0.41 eV, but the Fermi level lies 0.09 eV below it."]}, "run_times": {"this_calculation": ["VASP, optB86b-vdW single point, 16 runs: from 19 s (4 atoms, 8×8×8 k-mesh, light settings) to 3.9 min (8 atoms, 256 k-points, spin-polarised, light settings) on 16 vCPUs, summing to 23 min.", "The learned potential PET-OMat, finite-difference Hessian to precondition DFT's relaxation, 4 runs: from 14 s to 15 s (both of those: 4 atoms) on 4 vCPUs (AMD EPYC), summing to 57 s.", "VASP, optB86b-vdW relaxation, 4 runs (spin-polarised, 3 steps): from 1.9 min (4 atoms, 432 k-points) to 6.1 min (8 atoms, 490 k-points) on 16 vCPUs, summing to 15 min.", "VASP, optB86b-vdW single point with band energies (4 atoms, 13×13×13 k-mesh, bands at 156 k-points, spin-polarised): 2.2 min on 16 vCPUs (AMD EPYC).", "Together these used 11 vCPU-hours."]}}